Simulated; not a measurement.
{"formula": "AgCuCdSiSe4", "space_group": "I-4", "property": "Pockels effect", "method": {"name": "r²SCAN perturbation theory for χ⁽²⁾, the Raman tensors, the Born charges and the vibrations at Γ, in a clamped cell at 0 K and at low optical frequency", "program": "The DFT code, with our own scripts for combining those by Veithen, Gonze and Ghosez's formula", "known_error": "The error of these figures isn't known, since our tests against measurement counted no such run."}, "notes": ["Copper's filled 3d levels lie too high in r²SCAN, which often makes the gap far too narrow, so the electrons' response may be several times too large.", "The remaining notes are on the crystal's structure and ground state.", "r²SCAN puts Cu's and Ag's filled d levels too high, so such a compound's gap is typically 0.6 to 1.1 eV too narrow, and can close."], "caution": "Some of these results are doubtful; see the notes after them.", "values": {"largest_r_pm_per_V": null, "largest_n3r_pm_per_V": null, "largest_n3r_over_the_permittivity_along_the_field_pm_per_V": null}, "structure": {"cell": {"a": 5.832, "c": 11.269}, "sites": [["Ag", "2a", 0, 0, 0], ["Cu", "2b", 0, 0, 0.5], ["Cd", "2c", 0, 0.5, 0.25], ["Si", "2d", 0, 0.5, 0.75], ["Se", "8g", 0.2054, 0.2622, 0.6265]], "relaxed_in": "r²SCAN", "starting_structure": "a calculated one from the Open Quantum Materials Database"}, "ground_state": {"method": "r²SCAN", "program": "dft", "energy_above_hull_meV_per_atom": 12, "magnetic_order": "none"}, "notes_on_the_results": {"notes": ["This run failed a check, so its figures are only in these notes, as calculated, and aren't given as values. In r²SCAN the least direct gap is only 0.66 eV, under our limit of 0.7 eV, below which a response of third order depends strongly on the gap, and may not be converged.", "The electrons' response keeps r²SCAN's own gap, which is about 0.7 eV on its k-mesh, though a mesh can miss the band edges. The cell is clamped, as above its acoustic resonances, so the part that a piezoelectric strain adds is left out.", "r in pm/V, with its electrons' and its ions' parts in brackets, and x, y and z along a, b and c: r₆₃ = −2.72 (−1.86, −0.86), r₄₁ = −2.48 (−1.86, −0.62), r₁₃ = −0.76 (−0.84, +0.08), r₅₁ = −0.53 (−0.84, +0.31), and symmetry gives the rest.", "The largest coefficient for any polarisation of the light and direction of the field is 3.05 pm/V, for light polarised at θ = 58° from z and φ = 37° from x, and a field at θ = 48° from z and φ = 41° from x. The clamped permittivity along that field is 10.9.", "Of that coefficient, taken as positive, the electrons give +2.30 pm/V and the ions +0.75. The ions' largest parts come from the vibrations at 187 cm⁻¹ (+0.39 pm/V, with its kinetic energy 69% on Se and 25% on Cu), 138 cm⁻¹ (+0.24 pm/V, with 36% on Se, 28% on Cd, 21% on Cu and 12% on Ag) and 132 cm⁻¹ (+0.24 pm/V, with 38% on Se, 37% on Cu and 23% on Ag).", "The electrons' refractive index n at low frequency is 2.844 for light polarised across c and 2.844 along it. A field E changes the refractive index n by −n³rE/2.", "The product n³r reaches 70.2 pm/V, for about the same light and field as r.", "The ratio of n³r to the clamped permittivity along the field reaches 6.55 pm/V, for light polarised at θ = 68° from z and φ = 37° from x, and a field at θ = 29° from z and φ = 41° from x. There n is 2.844, the clamped permittivity is 10.5, and r is 2.98 pm/V, of which the electrons give +2.19 pm/V and the ions +0.79. The ions' largest parts come from the vibrations at 132 cm⁻¹ (+0.37 pm/V, with its kinetic energy 38% on Se, 37% on Cu and 23% on Ag) and 71 cm⁻¹ (+0.33 pm/V, with 63% on Cd and 23% on Se)."]}, "run_times": {"this_property": ["r²SCAN DFPT Raman tensors and χ⁽²⁾ with their ground state (8 atoms, 4×4×4 k-mesh, 7×7×7 k-mesh for the density and further k-points of its own for the field's response): 16 min on 16 vCPUs (AMD EPYC).", "r²SCAN DFPT Γ-point phonons, permittivity and Born charges with their ground state (8 atoms, 200 k-points, further k-points of its own for the field's response): 75 s on 16 vCPUs (AMD EPYC).", "Together these used 4.7 vCPU-hours."]}}